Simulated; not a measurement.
{"formula": "Sc5NiIn4", "space_group": "P4/mmm", "property": "optical response and colour of a metal", "method": {"name": "r²SCAN", "program": "dft", "known_error": "In our tests on 21 metals, its reflectance near 633 nm missed the measured one by 4 percentage points in the median, but by 19 to 28 in copper, TiN and AuAl₂, and in an earlier test by 38 in VN."}, "notes": ["The spectrum is that of independent particles, without local fields or spin–orbit coupling. The free electrons' damping isn't calculated, but taken as 0.1 eV. The transitions between bands are smeared by 0.1 eV, and their lifetimes, which would smooth peaks and dips, are left out.", "A reflectance is a flat surface's at normal incidence, and the colour is that of its mirror reflection in daylight. They and ε are means over polarisations. The film is free-standing and has that mean ε, and the sunlight is AM1.5G. The sphere is far smaller than the wavelength, and a value for a range is a mean over photon energy. The dip is the lowest clear local minimum from 390 to 750 nm, and its place is only rough.", "These are the figures of the magnetic order that is given, and can change much with that order. The plasma energy and colour can be far off if the moments are false.", "The lowest plasmon is taken as the first energy at which ε₁ rises through zero with an ε₂ under 2, or under 5 if that zero is sharp. The strongest peak of energy loss can lie far higher. Over 8 eV ε₁ often grazes zero, so the plasmon can be many eV wide, and another zero could have counted. Its energy hasn't been tested against measurement.", "The remaining notes are on the crystal's structure and ground state.", "r²SCAN can give a metal moments that are too large, or that the real one lacks, and can choose the wrong order."], "caution": "The crystal's structure or ground state is in some doubt; see the notes after the results.", "values": {"unscreened_plasma_energy_of_free_electrons_eV": 4.0, "least_unscreened_plasma_energy_over_polarisations_eV": 3.5, "polarisation_of_plasmon_and_onset": "across c", "lowest_plasmon_eV": 13.05, "interband_onset_eV": null, "reflectance_percent": {"450 nm": 49, "550 nm": 47, "633 nm": 44, "650 nm": 44}, "permittivity_at_633_nm": {"ε1": 4.8, "ε2": 15}, "dip_in_reflectance": {"wavelength_nm": 650, "reflectance_percent": 44}, "interband_ε2": {"0.5 eV": 42, "0.75 eV": 29, "1 eV": 21, "1.25 eV": 17, "1.5 eV": 15, "2 eV": 15, "3 eV": 14, "5 eV": 10}, "colour_CIELAB": {"L*": 74, "a*": -1, "b*": -3, "C*": 3}, "sunlight_absorbed_by_an_opaque_piece_percent": 47, "daylight_through_a_10_nm_film_percent": 27, "width_of_hyperbolic_range_eV": 0.0, "absorption_of_a_small_sphere_in_water_um2_per_um3": {"400 to 700 nm": 15, "700 to 1350 nm": 7.8}, "mean_interband_ε2_from_800_to_2500_nm": 23}, "structure": {"cell": {"a": 3.199, "c": 20.492}, "sites": [["Sc", "1a", 0, 0, 0], ["Sc", "2g", 0, 0, 0.2129], ["Sc", "2g", 0, 0, 0.4258], ["Ni", "1d", 0.5, 0.5, 0.5], ["In", "2h", 0.5, 0.5, 0.1063], ["In", "2h", 0.5, 0.5, 0.318]], "relaxed_in": "r²SCAN", "starting_structure": "a calculated one from the Alexandria database"}, "ground_state": {"method": "r²SCAN", "program": "dft", "energy_above_hull_meV_per_atom": 28, "magnetic_order": "ferrimagnetic", "kind_of_order_is_decided_in_this_method": false}, "notes_on_the_results": {"notes": ["The free electrons' plasma energy is 4.00 eV (4.2 across c and 3.5 along c). The plasmon is given for light polarised across c, where the crystal conducts best. That polarisation's ε₁ first rises through zero at 1.42 eV, but with an ε₂ of 16 that is too damped to count as a plasmon. The lowest zero that is sharp, or has little loss, is the plasmon at 13.05 eV.", "Up to 8 eV, the mean ε₂ of the transitions between bands has a local peak of 13 at 4.4 eV. For light polarised across c, the ε₂ of the transitions between bands is already over 1 at 0.3 eV, the lowest energy that is looked at, so no onset is given. A clear window, in which it stays under 1 just above the plasmon, is looked for only where the plasmon lies under 5 eV.", "The absorption of a small sphere of it in water has no strong, clear peak between 0.5 and 5 eV, but rises to 49 μm² per μm³ by 5 eV. The sphere's plasmon needs ε₁ near −3.5 and a small ε₂.", "From 2.81 eV to 3.86 eV, ε₁ is negative for one polarisation and positive for another, and that is the widest of several such stretches. But to count as hyperbolic it has to be larger in size than ε₂ in both, and no such range is 0.05 eV wide. Within that stretch it comes nearest at 3.56 eV, where ε is −1.6 + 12i across c and 1.8 + 10i along c.", "The remaining notes are on the crystal's structure and ground state.", "The magnetic order is undecided, since the lowest states are too close to rank with confidence."]}, "run_times": {"this_property": ["r²SCAN single point with independent-particle optics (10 atoms, 484 k-points, 242-point k-mesh for the optics, 155 bands, k·p interpolation between the k-points, spin-polarised): 73 s on 16 vCPUs (AMD EPYC)."]}}